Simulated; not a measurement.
{"formula": "SrLa4N5", "space_group": "Immm", "property": "plasma frequency and Fermi velocity", "method": {"name": "r²SCAN", "program": "The DFT code and BoltzTraP2 26.3.1", "known_error": "In our tests on 28 metals, its plasma frequencies missed the measured ones by 13% in the median and were mostly too high, most of all in the magnets Fe and FeSn, at 1.7 and 2.6 times the measured."}, "notes": ["BoltzTraP2 interpolated the bands from 1296 irreducible k-points. The sums over the Fermi surface are at 300 K, without spin–orbit coupling. The plasma frequency is Drude's, unscreened. All electrons are taken to have one mean free path λ, which isn't calculated. Correlations that make electrons heavier are left out.", "These are the figures of the magnetic order that is given, and can change much with that order."], "caution": "The crystal's structure or ground state is in some doubt; see the notes after the results.", "structure": {"cell": {"a": 3.728, "b": 5.343, "c": 18.648}, "sites": [["Sr", "2a", 0, 0, 0], ["La", "4i", 0, 0, 0.1979], ["La", "4i", 0, 0, 0.4007], ["N", "2d", 0.5, 0, 0.5], ["N", "4j", 0.5, 0, 0.1115], ["N", "4j", 0.5, 0, 0.3068]], "relaxed_in": "r²SCAN", "starting_structure": "a calculated one from the Alexandria database"}, "values": {"plasma_frequency_eV": 1.63, "rms_fermi_velocity_1e5_m_per_s": 1.69, "resistivity_times_mean_free_path_1e-16_ohm_m2": 34.7, "lowest_plasma_frequency_eV": 1.14, "highest_plasma_frequency_eV": 2.29, "resistivity_times_mean_free_path_along_best_axis_1e-16_ohm_m2": 18.8, "resistivity_times_mean_free_path_along_worst_axis_1e-16_ohm_m2": 62.0, "spin_polarisation_of_current_percent": -92}, "ground_state": {"method": "r²SCAN", "program": "dft", "energy_above_hull_meV_per_atom": 61, "magnetic_order": "ferromagnetic", "kind_of_order_is_decided_in_this_method": false}, "notes_on_the_results": {"notes": ["The plasma frequency is 2.29 eV along a, 1.18 along c and 1.14 along b, with a root mean square of 1.63.", "The resistivity times λ is 18.8 × 10⁻¹⁶ Ω m² along a, 57.9 along c and 62.0 along b, with a harmonic mean of 34.7.", "The mean plasma frequency is 0.32 eV for the majority spin and 1.59 eV for the minority spin, which add in squares. In these sums the two spins have 0.04 and 0.62 states per eV and atom, with root-mean-square velocities of 1.40 and 1.71 × 10⁵ m/s. With one relaxation time, the current's spin polarisation is 92%, in favour of the minority spin.", "The remaining notes are on the crystal's structure and ground state.", "The magnetic order is undecided, since the lowest states are too close to rank with confidence. DFT often gives a metal weak moments that the real one lacks, so this one's may not be real."]}, "run_times": {"this_property": ["r²SCAN single point with band energies, 8 runs (10 atoms, 480 k-points, spin-polarised): from 21 s (bands at 76 k-points) to 51 s (bands at 648 k-points) on 16 vCPUs (AMD EPYC), summing to 4.5 min.", "BoltzTraP2, band interpolation and Boltzmann transport, 4 runs (10 atoms, 14 bands): from 4 s (76 irreducible k-points) to 11 s (1,296 irreducible k-points) on 4 vCPUs (Intel Xeon), summing to 24 s.", "Together these used 73 vCPU-minutes."]}}